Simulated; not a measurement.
{"formula": "Zn2Ti3O8", "space_group": "P4_332", "property": "point defect", "of": {"defect": "Zn vacancy"}, "method": {"name": "HSE06 supercell at one k-point, with the atoms held where r²SCAN left them after a search in PBEsol, and corrected for its size", "program": "VASP 6.6.1, with our DFT code for the band gap and the permittivities, and pydefect 0.10.1 for the correction", "known_error": "This sort of defect wasn't checked systematically, but donors' levels deeper than 0.1 eV were 0.3 eV from measured ones on average, and anion vacancies' 0.5 eV."}, "notes": ["At a charge of 0 or above, the vacancy's holes can bond the anions around it in many ways. So further starting structures brought those anions together, or moved one towards the empty site. The most promising new structures, if any, were also relaxed in r²SCAN, and count where it finds them clearly lower. A still lower one isn't ruled out.", "Each charge's spin was chosen at a k-point that splits degenerate levels, and in PBEsol unless another came close there, so a higher one may be the true one. Only the nearest neighbours are listed, so longer bonds may be left out.", "In such a compound of Ti, HSE06's gap may be too wide as well as too narrow, and the levels' depths err with it.", "The remaining notes are on the crystal's structure and ground state.", "In a wide-gap oxide of Ti, V, Nb, Ta, Mo or W, the gap in r²SCAN is typically 0 to 15% below the measured edge of absorption, by our tests."], "caution": "Some of these results are doubtful; see the notes after them.", "values": {"host_band_gap_eV": 4.42, "stable_charges": [2, -2], "further_charges_may_be_stable": true, "transition_levels": [{"charges": "+2/-2", "above_valence_band_eV": 1.56, "below_conduction_band_eV": 2.85}]}, "structure": {"cell": {"a": 8.375}, "sites": [["Zn", "8c", 0.2565, 0.2565, 0.2565], ["Ti", "12d", 0.125, 0.3628, 0.8872], ["O", "8c", 0.3916, 0.3916, 0.3916], ["O", "24e", 0.1071, 0.1397, 0.3911]], "relaxed_in": "r²SCAN", "starting_structure": "a calculated one from the Open Quantum Materials Database"}, "ground_state": {"method": "r²SCAN", "program": "our DFT code", "energy_above_hull_meV_per_atom": 0, "magnetic_order": "none"}, "notes_on_the_results": {"notes": ["Charges from +2 to −2 were calculated, in a supercell of 104 atoms whose images lie 11.8 Å apart. There, at one mean-value k-point, away from Γ, VASP relaxed 34 defect structures with PBEsol, and then, with r²SCAN, the best at each charge that the defect held. A relaxation stops, often at its first step in the second functional, once it is predicted to gain under 4 meV more in the first or 8 meV in the second, and that gain is counted. One that runs out of steps may have up to 50 meV left. The size correction (after Kumagai and Oba) uses a static permittivity of 23.", "VASP then ran HSE06 on five of the defect's structures and on the perfect cell, with the atoms held. Those are the states that were stable in r²SCAN or might become so, and the hybrid hasn't tested any other charge. The valence-band top is the perfect cell's highest level, moved by r²SCAN's step from its k-point to the true top, and the gap of 4.4 eV is HSE06's by our DFT code.", "As the Fermi level rises through the gap, the defect's charge goes from +2 to −2. (+2/−2) lies 1.56 eV above the valence-band top and 2.85 eV below the conduction-band bottom. It takes more than one electron at once (negative U), and there the charge +1 lies 0.22 eV higher, 0 lies 0.99 eV higher and −1 lies 0.60 eV higher.", "Counting from the valence-band top, the study from r²SCAN's energies, in the same gap, has (+2/−2) at 1.42 eV.", "At a charge of −2, its 4 nearest O (at first 1.95 Å away) move about 0.1 Å outwards. At a charge of +2, with two unpaired electrons and 97% of the atoms' spin on two O, one O atom nearby moves 1.1 Å towards the site, and then has 1 O at 1.22 Å, while one other O atom moves 0.9 Å towards the site.", "At a charge of +2, HSE06 leaves a force of 1.8 eV/Å, net of any in the perfect cell, on an atom, so that state might gain up to some tenths of an eV by relaxing.", "The study in r²SCAN has these doubts, which the hybrid hasn't tested. With the Fermi level at the valence-band top, Ti on Zn's site and a distant vacancy of Ti together cost 1.9 eV less, so there this vacancy may turn into such a pair.", "The remaining notes are on the crystal's structure and ground state.", "Learned potentials relaxed some other structures of this formula and put them higher, and DFT didn't calculate them, so one may still be lower."]}, "run_times": {"this_property": ["Our DFT code, r²SCAN single point (52 atoms, 3×3×3 k-mesh): 46 s on 4 vCPUs (Intel Xeon Platinum 8259CL).", "Our DFT code, HSE06 single point with band energies (52 atoms, 3×3×3 k-mesh, bands at 1 k-point): 3.3 min on 32 vCPUs (AMD EPYC).", "Our DFT code, r²SCAN single point with band energies (52 atoms, 32 k-points, bands at 4 k-points): 13 s on 16 vCPUs (AMD EPYC).", "Our DFT code, r²SCAN DFPT Γ-point phonons, permittivity and Born charges with their ground state (52 atoms, 3×3×3 k-mesh, further k-points of its own for the field's response): 6.8 min on 4 vCPUs (AMD EPYC 9R45).", "pydefect, finite-size charge corrections, 43 runs: 2 to 5 s each on 4 vCPUs, summing to 1.8 min.", "Its runs, timed or not, include those on the perfect crystal, and the semilocal search for the defect's structures."]}}